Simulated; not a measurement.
{"formula": "VRh2Pt", "space_group": "P4/mmm", "property": "relaxed structure and formation energy", "method": {"name": "r²SCAN", "program": "dft", "known_error": "On magnetic metals in our tests, it missed measured formation enthalpies by 0.08 eV per atom and volumes by 2% on average. Its competing phases and elements may have used any of our builds. Put on one zero, their energies agreed within 0.13 meV per atom in nine of ten, but about one magnetic run in fifty ended in another state."}, "notes": ["A learned potential took the relaxation's first steps, and DFT finished it. No distortion of lower symmetry was looked for, except any that an order of spins or orbitals brings, so the crystal may be unstable against one.", "The values with spin–orbit coupling rest on a further run, with no atom moved and the spins started along c. All the others leave it out.", "The hull is built from a list of measured and predicted phases of these elements, in the same method. Most of those were relaxed by a learned potential and then loosely by DFT, which in a few left the potential's cell as it was.", "In our tests the cohesive energies of 22 transition metals missed by 0.4 eV per atom on average, and a compound carries its elements' errors in proportion.", "The states at the Fermi level are averaged over about 0.1 eV.", "The formation energy is relative to bcc V, fcc Rh and fcc Pt.", "r²SCAN can give a metal moments that are too large, or that the real one lacks, and can choose the wrong order."], "structure": {"cell": {"a": 3.834, "c": 3.771}, "sites": [["V", "1a", 0, 0, 0], ["Rh", "2e", 0, 0.5, 0.5], ["Pt", "1c", 0.5, 0.5, 0]], "relaxed_in": "r²SCAN", "before_relaxation": {"source": "a calculated one from the Alexandria database", "space_group": "P4/mmm", "cell": {"a": 3.861, "c": 3.805}, "sites": [["V", "1a", 0, 0, 0], ["Rh", "2e", 0, 0.5, 0.5], ["Pt", "1c", 0.5, 0.5, 0]]}}, "values": {"formation_energy_eV_per_atom": -0.47, "energy_above_hull_meV_per_atom": 0, "cohesive_energy_eV_per_atom": 5.78, "band_gap_eV": 0.0, "states_at_fermi_level_per_eV_per_atom": 0.82, "unenhanced_sommerfeld_coefficient_mJ_per_K2_per_mol_of_atoms": 1.93, "density_g_per_cm3": 13.54, "volume_Å3_per_atom": 13.85, "magnetic_order": "antiferromagnetic", "kind_of_order_is_decided_in_this_method": true, "net_moment_μB_per_formula_unit": 0.0, "formation_energy_with_spin_orbit_eV_per_atom": -0.471, "band_gap_with_spin_orbit_eV": 0.0, "states_at_fermi_level_with_spin_orbit_per_eV_per_atom": 0.83, "dimensions_of_bonding": 3, "is_polar": false, "nearest_neighbours_Å": {"Rh–Pt": 2.69, "V–Rh": 2.69}, "neighbours": {"V": "8 Rh at 2.69 Å and 4 Pt at 2.71 Å [cuboctahedron]", "Rh": "4 V at 2.69 Å, 4 Pt at 2.69 Å and 4 Rh at 2.71 Å [cuboctahedron]", "Pt": "8 Rh at 2.69 Å and 4 V at 2.71 Å [cuboctahedron]"}, "shortest_distances_of_other_pairs_Å": {"V–V": 3.77, "Pt–Pt": 3.77}, "lowest_mixture_of_other_formulas": [{"formula": "V2Rh5Pt", "space_group": "Amm2", "share_of_atoms": 0.8, "formation_energy_eV_per_atom": -0.453, "structure_is_from": "OQMD"}, {"formula": "VPt3", "space_group": "Pm-3m", "share_of_atoms": 0.2, "formation_energy_eV_per_atom": -0.524, "structure_is_from": "the Materials Project"}], "energy_above_that_mixture_meV_per_atom": -3}, "notes_on_the_results": {"notes": ["Another structure of this formula, one from OQMD in space group Ama2, lies 4 meV per atom above the crystal, which counts as a tie, and has nearly the same volume."]}, "run_times": {"relaxation_and_ground_state": ["The learned potential PET-OMat, first guess at the structure, which DFT may not use (4 atoms): 11 s on 4 vCPUs (AMD EPYC).", "r²SCAN single point, 7 runs: from 7 s (4 atoms, 150 k-points, spin-polarised) to 36 s (8 atoms, 384 k-points, spin-polarised, light settings) on 4 vCPUs (AMD EPYC), summing to 2.0 min.", "r²SCAN single point (8 atoms, 2,025 k-points, spin-polarised): 21 s on 16 vCPUs (AMD EPYC).", "r²SCAN relaxation (4 atoms, 640 k-points, spin-polarised, 4 steps): 11 s on 4 vCPUs (AMD EPYC).", "r²SCAN relaxation, 2 runs (4 atoms, spin-polarised, 4 steps): 14 s (3,718 k-points) and 18 s (4,050 k-points) on 16 vCPUs (AMD EPYC).", "r²SCAN single point (8 atoms, 384 k-points, spin-polarised, light settings): 28 s on 4 vCPUs (AMD EPYC).", "r²SCAN single point with band energies (8 atoms, 2,025 k-points, bands at 163 k-points, spin-polarised): 25 s on 16 vCPUs (AMD EPYC).", "r²SCAN single point with density of states (8 atoms, 6×6×6 k-mesh, 12×12×12 k-mesh for the density of states, spin-polarised): 15 s on 16 vCPUs (AMD EPYC).", "r²SCAN+SOC single point with density of states (8 atoms, 6×6×6 k-mesh, 12×12×12 k-mesh for the density of states): 29 s on 16 vCPUs (AMD EPYC).", "Together these used 44 vCPU-minutes."]}}